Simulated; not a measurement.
{"formula": "Ag4P2S7", "space_group": "C2/c", "property": "Seebeck coefficient against doping and temperature", "of": {"carriers": "electrons"}, "method": {"name": "Boltzmann equation at a constant relaxation time, on r²SCAN's bands with spin–orbit coupling", "program": "The DFT code and BoltzTraP2 26.3.1", "known_error": "In our only tests with gaps over 1 eV in r²SCAN, on three oxides and TiCoSb, whose gaps reach 2.2 eV, it fell short of all 14 measured coefficients, typically by a third. Our checks add no k-points between the lines that a note describes, so a value can occasionally be off by several times what they show, above all where many bands cross near an edge, as in a supercell."}, "notes": ["Each mass is that of one parabolic band with as many electrons and the same conductivity or Seebeck coefficient.", "The values without an axis are for grains of all orientations side by side. In so low a symmetry the axes are the conductivity's principal ones, which are found anew at each doping and temperature.", "While one sign of carrier conducts, the coefficient depends on how the relaxation time changes with energy, and not on its length. The second set of values has scattering in proportion to the density of states, which in doped crystals missed measurements by more, nearly always falling short, and sometimes had the wrong sign.", "The highest power factor is sought among the dopings of 10¹⁷ to 10²¹ per cm³ that give the coefficient the carriers' own sign, and leave the Fermi level within 0.5 eV of the gap.", "Doping only moves the Fermi level in the static crystal's bands, which is crude at 10²¹ per cm³. Phonon drag and polarons are left out, and whether the crystal can be so doped or so heated isn't calculated.", "The remaining notes are on the crystal's structure and ground state.", "r²SCAN puts Cu's and Ag's filled d levels too high, so such a compound's gap is typically 0.6 to 1.1 eV too narrow, and can close."], "values": {"net_doping_per_cm3": [1e+18, 1e+19, 1e+20, 1e+21], "seebeck_coefficient_microvolt_per_K": {"300 K": [-534, -337, -150, -36], "600 K": [-617, -419, -226, -75], "900 K": [-674, -476, -281, -112]}, "seebeck_coefficient_with_scattering_by_density_of_states_microvolt_per_K": {"300 K": [-498, -302, -117, 26], "600 K": [-566, -368, -172, 6], "900 K": [-612, -413, -216, -31]}, "seebeck_coefficient_by_axis_microvolt_per_K": {"best conducting": {"300 K": [-528, -331, -143, -49], "600 K": [-608, -410, -217, -86], "900 K": [-668, -470, -276, -121]}, "second": {"300 K": [-528, -331, -143, -30], "600 K": [-605, -407, -213, -76], "900 K": [-697, -499, -302, -116]}, "third": {"300 K": [-557, -360, -172, -24], "600 K": [-646, -448, -253, -57], "900 K": [-658, -460, -265, -95]}}, "conductivity_over_relaxation_time_1e18_per_ohm_m_s": {"300 K": [0.032, 0.32, 3.2, 22], "600 K": [0.029, 0.29, 2.8, 19], "900 K": [0.022, 0.22, 2.2, 15]}, "conductivity_over_relaxation_time_by_axis_1e18_per_ohm_m_s": {"best conducting": {"300 K": [0.044, 0.44, 4.3, 26], "600 K": [0.037, 0.37, 3.6, 23], "900 K": [0.028, 0.28, 2.7, 19]}, "second": {"300 K": [0.031, 0.31, 3.1, 22], "600 K": [0.027, 0.27, 2.5, 19], "900 K": [0.02, 0.2, 2.0, 15]}, "third": {"300 K": [0.02, 0.2, 2.2, 17], "600 K": [0.023, 0.23, 2.3, 14], "900 K": [0.019, 0.19, 1.8, 12]}}, "fermi_level_above_the_conduction_band_bottom_eV": {"300 K": [-0.1, -0.04, 0.04, 0.23], "600 K": [-0.25, -0.13, 0.0, 0.2], "900 K": [-0.43, -0.26, -0.07, 0.16]}, "conductivity_mass_in_electron_masses": {"300 K": [0.89, 0.89, 0.88, 1.3], "600 K": [0.97, 0.98, 1.0, 1.5], "900 K": [1.3, 1.3, 1.3, 1.9]}, "seebeck_mass_in_electron_masses": {"300 K": [1.4, 1.4, 1.3, 1.2], "600 K": [1.3, 1.3, 1.3, 1.3], "900 K": [1.3, 1.3, 1.4, 1.4]}, "highest_power_factor_over_relaxation_time_1e10_W_per_m_K2_s": {"300 K": 7.2, "600 K": 16, "900 K": 23}, "doping_at_that_power_factor_per_cm3": {"300 K": 1e+20, "600 K": 2e+20, "900 K": 4e+20}, "seebeck_coefficient_at_that_power_factor_microvolt_per_K": {"300 K": -147, "600 K": -161, "900 K": -173}, "gap_of_these_bands_eV": 2.18}, "structure": {"cell": {"a": 10.881, "b": 6.547, "c": 16.333, "beta": 106.73}, "sites": [["Ag", "8f", 0.0394, 0.2153, 0.0538], ["Ag", "8f", 0.2421, 0.2084, 0.662], ["P", "8f", 0.1088, 0.1779, 0.8567], ["S", "4e", 0, -0.0024, 0.25], ["S", "8f", 0.0047, 0.3654, 0.5993], ["S", "8f", 0.1731, 0.064, 0.4359], ["S", "8f", 0.2439, 0.1786, 0.1766]], "relaxed_in": "r²SCAN", "starting_structure": "a measured one from the Crystallography Open Database"}, "ground_state": {"method": "r²SCAN", "program": "dft", "energy_above_hull_meV_per_atom": 0, "magnetic_order": "none"}, "notes_on_the_results": {"notes": ["The bands have a gap of 2.18 eV, against a gap of 2.19 eV without spin–orbit coupling.", "The sums count the calculated bands' states within 1.2 eV of the band edges, with BoltzTraP2's limit on the Fermi function's argument (fd._FD_XMAX) set to 60. For the second set, our script finds the mean squared velocity at each energy in bins of 0.005 meV, on up to eight randomly shifted k-meshes.", "BoltzTraP2 interpolated the bands from 1,366 k-points that symmetry leaves distinct, and misses further points near the edges by about 1 meV. The crystal's lattice planes lie up to 15.6 Å apart, so each k-point near a band edge was put on a line of 16 across the zone, at right angles to those planes. As a check, the sums were repeated with lines of half as many, and with a Fourier series that is smoother from one line to the next, each time with other random shifts. That changes the given tables of Seebeck coefficients and conductivities by 5% or less, with a coefficient's size taken as at least 86 μV/K and at most 500."]}, "run_times": {"this_property": ["r²SCAN+SOC single point with band energies, 3 runs (26 atoms, 15 k-points): from 39 s (bands at 23 k-points) to 2.5 min (bands at 86 k-points) on 16 vCPUs, summing to 4.0 min.", "r²SCAN+SOC single point with band energies, 8 runs (26 atoms, 15 k-points): from 2.2 min to 5.4 min (both of those: bands at 151 k-points) on 16 vCPUs (Intel Xeon), summing to 34 min.", "BoltzTraP2, band interpolation and Boltzmann transport, 3 runs (26 atoms, 20 bands): from 17 s (686 irreducible k-points) to 48 s (1,366 irreducible k-points) on 4 vCPUs (AMD EPYC), summing to 1.8 min.", "Together these used 10 vCPU-hours."]}}